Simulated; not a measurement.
{"formula": "C15H10ClNO2", "space_group": "P-1", "property": "Bader charges", "method": {"name": "r²SCAN+rVV10, with Bader's analysis of the density", "program": "our DFT code", "known_error": "In our tests on over 100 crystals, our DFT code's and VASP's mean charges of an element differed by 0.01 e in the median, and by about 0.3 e at most, in perchlorates, where our DFT code's match a calculation with all the electrons."}, "notes": ["Sites are numbered by element in the order of the structure's list, and are given only where an element's atoms differ by 0.05 e or more.", "A Bader charge is not an oxidation state: in a salt it's usually smaller, and in an alloy it also counts how the atoms share the space.", "Our own script averages the atoms' charges, and gives any maximum of the density on a bond between two like atoms of a non-metal or metalloid to those atoms."], "caution": "The crystal's structure or ground state is in some doubt; see the notes after the results.", "values": {"mean_charges_e": {"C": 0.21, "H": 0.08, "O": -1.18, "N": -1.31, "Cl": -0.24}, "charges_of_unlike_sites_e": {"C1": -0.06, "C2": -0.04, "C3": -0.03, "C4": -0.03, "C5": -0.05, "C6": 0.03, "C7": 0.03, "C8": -0.03, "C9": 0.06, "C10": 0.01, "C11": 0.35, "C12": -0.02, "C13": 0.34, "C14": 1.04, "C15": 1.5, "H1": 0.05, "H2": 0.05, "H3": 0.06, "H4": 0.11, "H5": 0.06, "H6": 0.13, "H7": 0.1, "H8": 0.06, "H9": 0.09, "H10": 0.1}, "mean_basin_volumes_Å3": {"C": 9.9, "H": 6.3, "O": 18.8, "N": 11.5, "Cl": 30.8}}, "structure": {"cell": {"a": 7.033, "b": 7.362, "c": 11.754, "alpha": 80.87, "beta": 85.05, "gamma": 80.78}, "sites": [["C", "2i", 0.0191, 0.1396, 0.112], ["C", "2i", 0.0559, 0.4361, 0.1618], ["C", "2i", 0.1336, 0.2531, 0.1503], ["C", "2i", 0.1332, 0.4948, 0.8654], ["C", "2i", 0.1699, 0.7916, 0.915], ["C", "2i", 0.2197, 0.0671, 0.5541], ["C", "2i", 0.227, 0.8814, 0.604], ["C", "2i", 0.2463, 0.6083, 0.9039], ["C", "2i", 0.2608, 0.1254, 0.4368], ["C", "2i", 0.2799, 0.7442, 0.534], ["C", "2i", 0.3136, 0.9856, 0.3696], ["C", "2i", 0.3243, 0.7968, 0.4173], ["C", "2i", 0.342, 0.1811, 0.1732], ["C", "2i", 0.384, 0.6885, 0.3244], ["C", "2i", 0.4095, 0.8345, 0.2147], ["H", "2i", 0.0779, -0.0033, 0.1029], ["H", "2i", 0.1462, 0.5251, 0.1896], ["H", "2i", 0.1925, 0.3513, 0.8592], ["H", "2i", 0.1923, 0.8462, 0.6954], ["H", "2i", 0.2572, 0.8805, 0.9455], ["H", "2i", 0.2548, 0.2715, 0.4026], ["H", "2i", 0.2873, 0.5987, 0.5699], ["H", "2i", 0.3928, 0.5521, 0.9255], ["H", "2i", 0.4068, 0.2821, 0.2098], ["H", "2i", 0.4236, 0.1542, 0.0927], ["O", "2i", 0.4076, 0.5219, 0.3231], ["O", "2i", 0.4556, 0.8025, 0.1172], ["N", "2i", 0.3645, 0.0051, 0.2508], ["Cl", "2i", 0.1572, 0.237, 0.6432]], "relaxed_in": "r²SCAN+rVV10", "starting_structure": "a measured one from the Crystallography Open Database"}, "ground_state": {"method": "r²SCAN+rVV10", "program": "our DFT code", "energy_above_hull_meV_per_atom": 270, "magnetic_order": "none"}, "notes_on_the_results": {"notes": ["The remaining notes are on the crystal's structure and ground state.", "Its volume ends 7% smaller than in the measured structure from which it began. The calculation leaves out thermal and zero-point expansion.", "In our tests on crystals of molecules, so narrow a gap in r²SCAN+rVV10 was typically 25 to 40% narrower than HSE06's, which may itself be too narrow."]}, "run_times": {"this_property": ["Our DFT code, r²SCAN+rVV10 single point with Bader charges (58 atoms, 80 k-points): 72 s on 16 vCPUs (Intel Xeon)."]}}